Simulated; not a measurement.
{"formula": "Sr2AgAu4Al3", "space_group": "P-4m2", "property": "plasma frequency and Fermi velocity", "method": {"name": "r²SCAN", "program": "The DFT code and BoltzTraP2 26.3.1", "known_error": "In our tests on 28 metals, its plasma frequencies missed the measured ones by 13% in the median and were mostly too high, most of all in the magnets Fe and FeSn, at 1.7 and 2.6 times the measured."}, "notes": ["BoltzTraP2 interpolated the bands from 616 irreducible k-points. The sums over the Fermi surface are at 300 K, without spin–orbit coupling. The plasma frequency is Drude's, unscreened. All electrons are taken to have one mean free path λ, which isn't calculated. Correlations that make electrons heavier are left out."], "structure": {"cell": {"a": 4.509, "c": 10.712}, "sites": [["Sr", "2g", 0, 0.5, 0.2501], ["Ag", "1a", 0, 0, 0], ["Au", "1c", 0.5, 0.5, 0.5], ["Au", "1d", 0, 0, 0.5], ["Au", "2g", 0, 0.5, 0.8554], ["Al", "1b", 0.5, 0.5, 0], ["Al", "2g", 0, 0.5, 0.6187]], "relaxed_in": "r²SCAN", "starting_structure": "a calculated one from the Alexandria database"}, "values": {"plasma_frequency_eV": 5.11, "rms_fermi_velocity_1e5_m_per_s": 7.16, "resistivity_times_mean_free_path_1e-16_ohm_m2": 14.2, "lowest_plasma_frequency_eV": 3.96, "highest_plasma_frequency_eV": 5.59, "resistivity_times_mean_free_path_along_best_axis_1e-16_ohm_m2": 11.6, "resistivity_times_mean_free_path_along_worst_axis_1e-16_ohm_m2": 25.6}, "ground_state": {"method": "r²SCAN", "program": "dft", "energy_above_hull_meV_per_atom": 45, "magnetic_order": "none"}, "notes_on_the_results": {"notes": ["The plasma frequency is 5.59 eV in the ab plane and 3.96 along c, with a root mean square of 5.11. On their own k-mesh, these sums have 0.42 states per eV and atom at the Fermi level.", "The resistivity times λ is 11.6 × 10⁻¹⁶ Ω m² in the ab plane and 25.6 along c, with a harmonic mean of 14.2."]}, "run_times": {"this_property": ["r²SCAN single point with band energies (10 atoms, 196 k-points, bands at 42 k-points): 43 s on 4 vCPUs (Intel Xeon).", "r²SCAN single point with band energies, 6 runs (10 atoms, 196 k-points): from 14 s (bands at 234 k-points) to 24 s (bands at 320 k-points) on 16 vCPUs (AMD EPYC), summing to 2.1 min.", "BoltzTraP2, band interpolation and Boltzmann transport, 4 runs (10 atoms): from 7 s (7 bands, 42 irreducible k-points) to 11 s (8 bands, 616 irreducible k-points) on 4 vCPUs (Intel Xeon), summing to 34 s.", "Together these used 39 vCPU-minutes."]}}